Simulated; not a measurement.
{"formula": "InAl4S7", "space_group": "Pmn2_1", "property": "surface energy and band edges", "of": {"face": "(1 0 0)", "terminations": ["AlS2, with AlS at 1.82 Å beneath it as cut", "InS, with AlS2 at 1.88 Å beneath it as cut"]}, "method": {"name": "r²SCAN on a slab, with HSE06 for the band edges that are marked so", "program": "dft", "known_error": "Magnets with a gap are untested, and on ten faces of other crystals ionisation energies were on average 0.8 eV too low in r²SCAN and 0.4 eV off in HSE06, and up to 1.7 and 1.1 too low."}, "notes": ["The slab was started in the crystal's magnetic order, and no other was tried at the face.", "The band edges are the crystal's own, and leave out the face's states in the gap, which either side may hold.", "The cut breaks 2.6 Al–S (2.27 Å) and 2.6 In–S (2.60 Å) bonds per nm², for the two new faces together.", "The slab's two sides differ, so its energy and stress are their means, and any pair of numbers is in the order of the terminations.", "The slab's atoms weren't shaken in DFT, so any distortion that orders the orbitals at the face may have been missed. In our tests with a U on six faces whose ions have a choice of orbitals, shaking lowered two surface energies, by 12 and 23%.", "The slab is bare and stoichiometric. A learned potential (PET-OMat) chose its cut and starting positions, from which r²SCAN relaxed it, with its middle held. A reconstruction may have been missed.", "The remaining notes are on the crystal's structure and ground state.", "r²SCAN can choose the wrong magnetic order, or give one to a crystal that really has none."], "caution": "Some of these results are doubtful; see the notes after them.", "structure": {"cell": {"a": 15.118, "b": 6.391, "c": 6.035}, "sites": [["In", "2a", 0, 0.0629, 0], ["Al", "4b", 0.1238, 0.3432, 0.4881], ["Al", "4b", 0.2446, 0.8214, 0.496], ["S", "2a", 0, 0.16, 0.5776], ["S", "4b", 0.1233, 0.6673, 0.6066], ["S", "4b", 0.126, 0.3202, 0.1105], ["S", "4b", 0.2448, 0.1621, 0.6153]], "relaxed_in": "r²SCAN", "starting_structure": "a calculated one from the Alexandria database", "slab": {"atoms": 96, "thickness_A": 30.2, "surface_cell": {"a": 6.04, "b": 12.78, "gamma": 90.0}}}, "values": {"mean_surface_energy_J_per_m2": 0.39, "ionisation_energy_eV": [6.27, 6.26], "electron_affinity_eV": [5.25, 5.24], "ionisation_energy_hse06_eV": [6.49, 6.43], "electron_affinity_hse06_eV": [5.08, 5.02], "filled_surface_states_above_valence_top_eV": 0.21, "mean_tensile_surface_stress_averaged_over_directions_N_per_m": 0.0, "outer_atoms_move_out_from_slab_middle_A": [{"S": {"least": -0.07, "greatest": 0.2}, "Al": -0.53}, {"In": -0.61, "S": 0.27}]}, "ground_state": {"method": "r²SCAN", "program": "dft", "energy_above_hull_meV_per_atom": 69, "magnetic_order": "antiferromagnetic"}, "notes_on_the_results": {"notes": ["Relaxing moves In atoms by up to 1.1 Å, so the values are of a face that has rearranged, and may no longer end as it was cut.", "Another cut of this face, which the learned potential puts about as low or lower, wasn't calculated to the end or failed a check.", "The remaining notes are on the crystal's structure and ground state.", "Where a spin is spread over several atoms, as here, the gap in r²SCAN was typically about half of HSE06's in our tests."]}, "run_times": {"this_property": ["The learned potential PET-OMat, first guess at the structure, which DFT may not use (48 atoms): 13 s on 4 vCPUs (Intel Xeon).", "The learned potential PET-OMat, screening and relaxations of candidate slabs, 4 runs: from 4.1 min (at most 96 atoms, 1 face) to 12 min (at most 200 atoms, 8 faces) on 16 vCPUs (AMD EPYC), summing to 32 min.", "r²SCAN relaxation in a fixed cell, 7 runs (spin-polarised, cell with vacuum): from 51 s (48 atoms, 6 k-points, 5 steps) to 5.6 min (96 atoms, 8 k-points, 11 steps) on 16 vCPUs, summing to 18 min.", "r²SCAN single point, 13 runs (spin-polarised): from 23 s (48 atoms, 6 k-points, cell with vacuum) to 3.1 min (96 atoms, 15 k-points, cell with vacuum) on 16 vCPUs, summing to 16 min.", "r²SCAN single point with band energies, 4 runs (spin-polarised): from 15 s (48 atoms, 8 k-points, bands at 1 k-point) to 5.1 min (96 atoms, 10 k-points, bands at 14 k-points, cell with vacuum) on 16 vCPUs (AMD EPYC), summing to 14 min.", "HSE06 single point with band energies (48 atoms, 4 k-points, bands at 3 k-points, spin-polarised): 57 s on 32 vCPUs (AMD EPYC).", "HSE06 single point (48 atoms, 6 k-points, spin-polarised, cell with vacuum): 4.2 min on 16 vCPUs (AMD EPYC).", "Together these used 23 vCPU-hours.", "These runs were for 4 cuts of its faces together."]}}